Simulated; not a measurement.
{"formula": "Sc10Sn3As3", "space_group": "P-62m", "property": "Mössbauer parameters", "of": {"nucleus": "119Sn"}, "method": {"name": "r²SCAN", "program": "dft", "known_error": "In our tests its isomer shifts missed 27 measured ones by 0.12 mm/s on average, and its splittings were typically a quarter off, and too large for tin(II)."}, "notes": ["The parameters are for atoms at rest. Velocities are for the γ ray of 23.87 keV. The splitting has the sign of eQVzz, for the excited level's tabulated quadrupole moment Q of −132 mb (Stone, IAEA, INDC(NDS)-0833, 2021).", "The hyperfine field rests on the calculated magnetic order, leaves out its orbital and dipolar parts, and isn't given as a value. At Sb in Pd₂MnSb it was 15% too large (Phys. Rev. C 13, OSTI 7362589).", "The isomer shift is against CaSnO₃ or SnO₂, from the density at the nucleus by a straight line that is fitted to the measured shifts of 27 sites. How well it ranks similar crystals hasn't been tested.", "Spin–orbit coupling is left out, which can move the gradients at and beside Sn. In our tests it moved some heavy elements' by next to nothing, and Bi's in Bi₂Se₃ by over half.", "The gradients are those of the magnetic state, whose order, uneven filling of the orbitals or slight distortion can give a site a gradient or an asymmetry that the structure's symmetry forbids."], "caution": "The crystal's structure or ground state is in some doubt; see the notes after the results.", "structure": {"cell": {"a": 8.185, "c": 5.909}, "sites": [["Sc", "3f", 0.2403, 0, 0], ["Sc", "3g", 0.7564, 0, 0.5], ["Sc", "4h", "1/3", "2/3", 0.2596], ["Sn", "3f", 0.6064, 0, 0], ["As", "3g", 0.3838, 0, 0.5]], "relaxed_in": "r²SCAN", "starting_structure": "a guess, made by putting other elements into a known structure and scaling its cell"}, "values": {"sites": {"Sn": {"isomer_shift_mm_per_s": 1.8, "quadrupole_splitting_mm_per_s": -0.92, "Vzz_1e21_V_per_m2": 11.0, "asymmetry": 0.08, "Vzz_axis": "along c", "contact_hyperfine_field_T": null}}}, "ground_state": {"method": "r²SCAN", "program": "dft", "energy_above_hull_meV_per_atom": 48, "magnetic_order": "antiferromagnetic"}, "notes_on_the_results": {"notes": ["At Sn the calculation gives a contact hyperfine field of zero.", "By Löwdin's projections, Sn's valence shell holds 1.40 s and 3.53 p electrons, of which the p orbital along the axis of Vzz holds 1.12 electrons, and the two across it 1.21 each on average. These counts move charge from anions to cations, so they compare only between sites with like neighbours, and to about 0.03 electron. In our tests an imbalance of under 0.2 electron followed the gradient poorly. In a few test crystals an s electron was worth about +3.6 mm/s of shift, and a p electron −0.4.", "The remaining notes are on the crystal's structure and ground state.", "Only some starts reach its moments, and DFT often gives such a metal moments that the real one lacks, so this one's may not be real."]}, "run_times": {"this_property": ["r²SCAN single point with electric field gradients, 2 runs (16 atoms, spin-polarised): 52 s (324 k-points) and 2.5 min (704 k-points) on 16 vCPUs.", "r²SCAN single point (16 atoms, 324 k-points, spin-polarised): 67 s on 16 vCPUs (AMD EPYC).", "Together these used 72 vCPU-minutes."]}}